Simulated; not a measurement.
{"material": "amorphous In₅₉Hf₃₀Sn₁₁ oxide", "nominal_atomic_percent": {"Hf": 11.09, "In": 21.81, "O": 63.03, "Sn": 4.07}, "how_its_cells_were_made": "The learned potential PET-MAD-S 1.6 cooled 6 melts of about 100 atoms (starting temperature 3900 to 4500 K) at 92 to 260 K/ps, with its pressure corrected to DFT's, to 45% of their starting temperature, and then to 300 K in a few ps. VASP, in r²SCAN+rVV10 without spin, then relaxed each glass's atoms and volume at 0 K. Springs kept the hot anions from pairing. So fast a quench leaves more disorder than a real glass has, and the composition may really crystallise or unmix.", "cell": "Number 6 of 6. One cell's values scatter about the glass's.", "atoms_in_the_cell": {"Hf": 11, "In": 22, "O": 63, "Sn": 4}, "structure": {"method": "A learned potential's quench, last relaxed in r²SCAN+rVV10 by our DFT code.", "cubic_cell_side_angstrom": 10.966, "positions_angstrom": {"Hf": [[7.85, 5.88, 10.75], [3.84, 8.28, 7.0], [2.83, 4.12, 7.48], [8.09, 7.11, 7.65], [0.07, 3.38, 5.82], [7.4, 8.59, 1.57], [0.29, 1.31, 8.68], [1.6, 9.69, 3.38], [8.12, 2.09, 3.06], [2.03, 9.59, 9.08], [10.33, 4.57, 2.11]], "In": [[7.35, 8.81, 5.13], [9.85, 8.78, 10.02], [3.17, 4.56, 1.55], [5.28, 0.95, 7.19], [5.88, 3.2, 0.89], [10.96, 5.69, 8.41], [5.98, 8.82, 9.19], [9.99, 0.53, 5.14], [4.7, 3.17, 4.16], [7.15, 5.43, 3.24], [10.24, 0.0, 1.45], [5.37, 5.8, 5.99], [8.94, 2.87, 10.84], [5.18, 0.01, 4.04], [4.5, 7.59, 3.22], [8.27, 0.37, 7.8], [10.89, 8.57, 6.33], [2.03, 5.93, 4.71], [6.66, 0.27, 10.89], [2.36, 0.58, 5.95], [10.12, 7.55, 3.2], [4.23, 6.09, 9.71]], "O": [[4.23, 1.56, 5.46], [9.7, 4.36, 7.01], [3.2, 10.41, 4.24], [8.87, 7.49, 5.86], [6.31, 6.7, 9.66], [2.87, 8.59, 2.23], [7.6, 1.7, 1.02], [8.09, 8.88, 8.79], [1.27, 10.88, 7.64], [0.82, 7.71, 4.48], [9.3, 1.44, 9.43], [5.84, 9.23, 3.02], [8.16, 3.9, 2.19], [0.61, 10.13, 5.1], [0.4, 6.32, 1.91], [0.17, 10.51, 9.87], [0.19, 9.0, 1.94], [1.06, 8.12, 10.24], [8.42, 8.7, 3.3], [1.51, 2.59, 7.09], [9.04, 2.79, 4.83], [3.68, 4.45, 5.55], [6.21, 6.91, 4.39], [1.15, 5.11, 6.41], [9.1, 10.07, 6.38], [3.14, 5.99, 3.04], [9.11, 0.35, 3.29], [8.6, 10.12, 0.53], [0.56, 4.12, 3.93], [1.89, 8.35, 7.33], [10.14, 2.31, 1.9], [7.13, 2.06, 7.17], [7.16, 3.99, 10.45], [4.04, 5.91, 7.66], [6.77, 6.66, 1.51], [4.04, 2.53, 8.2], [3.14, 10.96, 9.86], [1.82, 5.0, 8.95], [8.9, 7.55, 0.47], [6.38, 0.02, 8.81], [6.41, 10.59, 5.66], [10.09, 1.64, 6.94], [4.09, 3.92, 10.69], [6.18, 1.7, 3.33], [9.24, 5.74, 3.41], [6.02, 9.32, 0.25], [5.3, 4.4, 2.44], [3.9, 8.29, 9.1], [1.23, 3.79, 1.4], [10.3, 7.67, 8.08], [6.08, 7.98, 7.07], [1.47, 2.26, 9.92], [9.72, 4.74, 0.18], [3.22, 6.41, 0.45], [4.97, 1.46, 0.27], [3.85, 10.27, 7.08], [6.53, 4.11, 4.91], [8.92, 5.94, 9.06], [0.88, 1.7, 4.7], [3.7, 7.36, 5.25], [7.08, 5.36, 7.13], [3.22, 2.65, 2.77], [1.19, 0.4, 2.25]], "Sn": [[7.9, 3.69, 6.38], [3.43, 1.97, 10.06], [1.68, 7.52, 1.03], [1.27, 2.34, 2.8]]}}, "density": {"method": "The volume that VASP's r²SCAN+rVV10 gave after the learned potential's quench.", "known_error": "It was 4% from the measured density (root mean square) in 45 oxide glasses and dense films.", "g_per_cm3": 7.52}, "thermal_conductivity": {"method": "Calculated by the harmonic theory of Allen and Feldman, in r²SCAN+rVV10 without spin, by our plane-wave PAW DFT code. That relaxed the cell's atoms again at its volume, to 0.003 eV/Å, and found its force constants by perturbation theory, at 500 eV and Γ. They were interpolated to 4×4×4 wavevectors, with the long-ranged forces of the Born charges. A mode's diffusivity sums its couplings to the others by the heat flux, and we gave that sum's delta function a Gaussian's standard deviation of 1 meV, which is four spacings of the lower half of the modes. The modes have Bose–Einstein statistics, and the structure is frozen at every temperature. Anharmonicity, the long free paths of sound waves, any electrons' heat and a film's interfaces are left out.", "known_error": "It usually reads low, and it failed its check on films. For about 55 bulk oxide glasses at room temperature, it gave a median 0.8 of the measured value, and 0.65 to 1.1 for eight in ten. About a quarter of those were measured as diffusivities, which we multiplied by our own heat capacities. For 19 oxide and nitride films the median was 0.8 too, but that range was 0.5 to 1.6, and it predicted the changes between one laboratory's films no better than assuming none. In–Zn and In–Ga–Zn oxides read 0.45 to 0.75, and no oxide of Hf or Zr could be checked. Other temperatures are nearly unchecked, and the cold values can be much lower still, as Si₃N₄'s was at 100 K.", "cautions": ["Some of these results are doubtful; see the notes after them."], "at_300_k_w_per_m_k": 0.741, "along_x_y_and_z_at_300_k_w_per_m_k": [0.772, 0.76, 0.69], "by_temperature_w_per_m_k": {"100 K": 0.41, "150 K": 0.539, "200 K": 0.632, "250 K": 0.696, "300 K": 0.741, "400 K": 0.795, "500 K": 0.825, "600 K": 0.842}, "notes_on_the_results": {"cautions": ["In this cell, some interpolated modes away from Γ are imaginary, and are left out."]}}, "dielectric_response": {"method": "Perturbation theory in r²SCAN+rVV10 by our DFT code, on a shifted 2×2×2 mesh, with the ions' part from the harmonic modes at Γ. One soft mode can dominate that part in a cell.", "known_error": "These weren't themselves checked against measurements. In 356 oxide cells both constants were a median 2% above those of a method in VASP, whose static constant erred by about 25% against measured oxides. That one was 1.6 to 1.8 times too high for five of nine films with much La or Zr, and only 0.4 to 0.6 of the four highest measured constants, those of Nb₂O₅, SrTa₂O₆, LaLuO₃ and a bismuth borate.", "electronic_dielectric_constant": 4.29, "static_dielectric_constant": 21.9, "mean_born_charges_e": {"Hf": 4.72, "In": 3.35, "O": -2.25, "Sn": 4.02}}, "notes_on_the_results": {"remarks": ["1 of the 6 melts showed Bragg peaks at first, and ended amorphous only when cooled again, faster."]}, "run_times": ["r²SCAN+rVV10 relaxation, perturbation theory with a field and Allen–Feldman sums in our DFT code (100 atoms): 704 s on 16 vCPUs (AMD EPYC)."]}